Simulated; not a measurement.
{"formula": "CoPt3", "space_group": "Pm-3m", "property": "relaxed structure and ground state", "method": {"name": "optB88-vdW", "program": "VASP 6.6.1", "in_general": "The crystal is relaxed with density functional theory in VASP, a plane-wave PAW code, using optB88-vdW, a nonlocal van der Waals functional, with spin. DFT starts from a learned potential's guess (PET-MAD or PET-OMat) where that lies near the starting structure, and from the starting structure too where the guess goes far. A few collinear magnetic orders are tried wherever a moment survives, and the relaxation keeps the starting symmetry unless such an order lowers it. All this is at 0 K, for perfectly ordered crystals, without zero-point energy, spin–orbit coupling or a Hubbard U. VASP gives the energies, forces and stresses, and our own optimiser moves the atoms and the cell, with the stress corrected for the finite cutoff.", "caveats": ["This functional's exchange is a GGA's, which makes a magnetic insulator's gap far too narrow, or closes it. In our test rev-vdW-DF2 gave NiCl₂ 1.0 eV, where HSE06 gave 4.2."]}, "notes": ["This functional's exchange is a GGA's, which makes a magnetic insulator's gap far too narrow, or closes it. In our test rev-vdW-DF2 gave NiCl₂ 1.0 eV, where HSE06 gave 4.2."], "caution": "Some of these results are doubtful; see the notes after them.", "values": {"volume_Å3_per_atom": 14.69, "density_g_per_cm3": 18.21, "formation_energy_eV_per_atom": -0.052, "band_gap_eV": 0.0, "magnetic_order": "ferromagnetic", "net_spin_moment_μB_per_formula_unit": 2.87, "largest_atomic_spin_moment_μB": 1.99}, "structure": {"cell": {"a": 3.888}, "sites": [["Co", "1a", 0, 0, 0], ["Pt", "3c", 0, 0.5, 0.5]], "relaxed_in": "optB88-vdW", "starting_structure": "a measured one from the Crystallography Open Database", "before_relaxation": {"space_group": "Pm-3m", "cell": {"a": 3.831}, "sites": [["Co", "1a", 0, 0, 0], ["Pt", "3c", 0, 0.5, 0.5]]}}, "measured": ["Measured at an unlisted temperature: a = 3.831 Å (Geisler and Martin, Journal of Applied Physics 23, 375, 1952; COD 1524398). The relaxed volume is 4.5% larger."], "notes_on_the_results": {"notes": ["Relaxed CoPt₃: space group Pm-3m, 4 atoms in the primitive cell, 14.69 Å³ per atom, 18.21 g/cm³", "Neighbours: Co has 12 Pt at 2.75 Å [cuboctahedron]. Pt has 4 Co at 2.75 Å and 8 Pt at 2.75 Å [cuboctahedron]. The shortest Co–Co distance is 3.89 Å.", "Formation energy: −0.052 eV per atom, from ferromagnetic hcp Co (space group P6_3/mmc) and fcc Pt (space group Fm-3m).", "Magnetism: undecided, since the states that were compared may fill their orbitals differently. The results here are for the one that ends lowest, which is ferromagnetic, with a net moment of 2.87 μB per formula unit (μ₀M = 0.570 T). The moments within atomic spheres, whose radii are about 0.4 of each atom's shortest bond and so grow with it, are Co 1.99, Pt 0.32 μB.", "This is the lowest state found from six collinear starts. On the structure relaxed from parallel spins, rougher runs with fewer k-points give the states these energies in meV per Co, by the share of Co–Co pairs that are opposed: 1/3 at 3.89 Å, −32; parallel, 0; all at 3.89 Å, +25; 2/3 at 3.89 Å, +46. With each relaxed and with the full k-points, the best other state lies 7.6 meV per Co higher. The list leaves out the state without moments, which lies at +412.", "The rougher runs and the final ones disagree by far more than their k-points explain, so they probably reached different fillings of the orbitals. So the differences from parallel spins in the list aren't couplings of the spins and aren't counted as such, and the order is in doubt.", "Band gap (optB88-vdW): none, so it is a metal. The density of states at the Fermi level, averaged over about 0.1 eV, is 1.48 per eV per atom. Its spin polarisation is 39%, in favour of the minority spin."], "on_the_method": {"caveats": ["The rougher runs and the final ones disagree by far more than their k-points explain, so they probably reached different fillings of the orbitals. So the differences from parallel spins in the list aren't couplings of the spins and aren't counted as such, and the order is in doubt."]}}, "run_times": {"this_calculation": ["VASP, optB88-vdW single point, 10 runs: from 21 s (4 atoms, 500 k-points, light settings) to 13 min (8 atoms, 384 k-points, spin-polarised) on 16 vCPUs, summing to 27 min.", "The learned potential PET-OMat, finite-difference Hessian to precondition DFT's relaxation, 4 runs: from 7 s to 10 s (both of those: 8 atoms) on 4 vCPUs (AMD EPYC), summing to 34 s.", "VASP, optB88-vdW relaxation, 4 runs (spin-polarised): from 6.1 min (4 atoms, 500 k-points, 4 steps) to 21 min (8 atoms, 384 k-points, 3 steps) on 16 vCPUs, summing to 58 min.", "VASP, optB88-vdW single point with band energies (4 atoms, 2,048 k-points, bands at 85 k-points, spin-polarised): 2.8 min on 16 vCPUs (AMD EPYC).", "Together these used 23 vCPU-hours."]}}